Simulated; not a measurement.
{"material": "amorphous SiO₂/largely crystalline HfO₂ with an oxide layer of 75% Ti and 25% Yb", "family": "dipole layers between amorphous silica and largely crystalline hafnia", "design": {"dopant": "Ti", "codopant": "Yb", "share": 25}, "added_cations_1e14_per_cm2": {"Ti": 5.44, "Yb": 1.81}, "method": "Learned potentials made this structure. NEP89 quenched the two films, and PET-MAD relaxed them, and then, with every mass set to 25 u, melted the middle of the stack at 5000 K, held it at 3200 K for 4.5 ps, cooled it to 1400 K in 9 ps and then to 100 K, and relaxed it. r²SCAN in VASP at 420 eV (PAW, Γ point, dipole correction) then relaxed it for up to 12 steps, towards 0.12 eV/Å. Atoms tagged 0 stayed where the potentials put them, and those tagged 2 moved as one body. A threshold shift is the vacuum step of a blank, which is the same stack with a layer of HfO₂, less this stack's. The learned potential is poor for open 4f shells, so it melted Lu in place of Yb, and only the DFT relaxation tells the two apart. There Yb is trivalent, with its 4f electrons held in the core, so their levels are left out of the gap. Our DFT code has no PAW file of Eu, Gd or Yb with 4f in the core, so VASP calculated these cells. The undoped ones are our DFT code's.", "check_against_measurements": "This method missed its check: for six elements, differences between mean shifts were 0.32 V off, where 0.25 was allowed and predicting no change gives 0.44. That supports a large change's direction, and not its size. The other quantities are unchecked. Measured with Ti alone, in other stacks: about +0.25 V for 1 nm of its oxide (Maeng et al., Applied Physics Letters 96, 082905, 2010). No measured shift was compared for Yb.", "limits": "There is no silicon channel, gate metal or fixed charge, and the layer was put at the interface by hand. The potentials have no explicit long-range electrostatics. PET-MAD's energies favour large dipoles more than r²SCAN's do, so it probably exaggerates differences between layers. The slab's free faces can set its gap. The melt's height is fixed by an assumed volume for each oxide, which the added thickness mostly repeats.", "note": "This is one small glass. Its step scatters from glass to glass by 0.6 to 1.2 V, depending on the layer, so only the mean of many is a prediction. A state's shares are of its weight inside VASP's PAW spheres, and another division would give other shares.", "zero_of_the_shifts": "The blank only adds HfO₂ to HfO₂, which should shift nothing, yet its vacuum step lies 0.26 ± 0.05 V from that of the stack with no layer, for an unknown cause. So the zero of these shifts is unsure by about that much, and those from the blank were mostly more negative than the measured ones. This layer's mean shift is negative from the blank and positive from the stack with no layer, so the calculation doesn't show which way it moves a threshold.", "threshold_shift_of_all_cells_V": {"mean": -0.087, "standard_error": 0.07, "cells": 126, "mean_from_the_stack_with_no_layer": 0.182}, "r2SCAN": {"vacuum_step_hafnia_less_silica_eV": -1.656, "slab_gap_eV": 3.156, "highest_filled_state_shares": {"O": 0.94, "Si": 0.0, "Hf": 0.04, "Ti": 0.01, "Yb": 0.01}, "lowest_empty_state_shares": {"O": 0.1, "Si": 0.0, "Hf": 0.05, "Ti": 0.85, "Yb": 0.0}, "threshold_shift_V": 0.067, "largest_force_left_eV_per_angstrom": 0.092, "dopants": {"Ti": {"effective_coordination_number": 4.28, "oxygen_bond_angstrom": 1.871, "share_of_its_oxygens_on_Si": 0.41, "share_of_its_oxygens_on_Hf": 0.59}, "Yb": {"effective_coordination_number": 4.0, "oxygen_bond_angstrom": 2.145, "share_of_its_oxygens_on_Si": 0.12, "share_of_its_oxygens_on_Hf": 0.75}}, "Si_O_Si_bridges": 39, "oxygens_on_one_Si": 18, "O_O_bonds": 0}, "structure_from_the_learned_potentials": {"cell_angstrom": [10.5, 10.5, 29.0], "elements": "O Si O O Si O O O O O O O Si Si O O Si Si O O Si O O O O O O Si Si O Si Si O Si Si Si O Si O O O Si Si O O O O O Si Si O O Si Si O O O O O O Si O O O O Si O O O O Si O O O O Hf O O Hf O O O O O O O Hf O O O O O O Hf O O O O Hf O O O Hf Hf O O Hf Hf O O O O O O O O Hf O Hf O Hf Hf O Hf O Hf O Hf O Hf Hf O Hf O O Hf O Hf Hf O O Hf O Hf O O Ti O O O O O Ti Yb O O Yb O O O O Ti Ti O Ti O Ti", "tags": "11101010001001110000010010011111101100010101111100010010000101001011001012222211221111222121212211221211112221111112122212222121211121212221121111111111111111111111111", "positions_angstrom": [[2.334, 5.401, 9.996], [7.502, 9.981, 12.801], [10.222, 1.782, 10.828], [10.174, 3.996, 5.199], [1.217, 3.194, 15.798], [6.128, 1.006, 5.676], [5.761, 1.644, 10.249], [4.032, 7.667, 8.3], [0.287, 7.834, 7.514], [8.171, 8.088, 7.864], [2.062, 0.779, 18.244], [9.475, 1.37, 5.59], [5.433, 10.312, 6.571], [2.933, 4.04, 9.384], [8.226, 0.789, 12.192], [6.545, 5.678, 12.704], [9.619, 8.668, 8.264], [2.504, 10.096, 6.832], [2.319, 4.42, 5.577], [2.261, 8.677, 6.03], [0.765, 8.012, 5.97], [9.622, 8.458, 9.881], [1.303, 0.606, 6.459], [10.314, 9.224, 5.359], [6.61, 7.782, 19.849], [5.412, 8.695, 6.253], [7.575, 3.194, 5.5], [2.661, 6.446, 11.179], [4.761, 2.514, 11.214], [4.217, 3.637, 10.219], [8.525, 7.693, 10.84], [8.596, 1.767, 10.965], [9.149, 6.325, 11.44], [4.936, 7.294, 6.996], [5.064, 5.052, 12.866], [0.601, 3.093, 10.525], [6.409, 2.52, 7.803], [6.594, 1.3, 8.864], [6.242, 6.45, 7.443], [10.146, 4.176, 9.791], [8.523, 5.543, 8.422], [2.892, 8.469, 16.759], [10.264, 0.127, 6.243], [8.07, 1.19, 9.52], [1.104, 3.825, 11.854], [10.249, 9.655, 16.314], [4.454, 9.546, 10.232], [1.444, 7.742, 16.511], [9.132, 2.937, 5.907], [0.816, 5.0, 5.831], [6.099, 10.469, 8.054], [2.574, 7.864, 10.406], [6.217, 2.586, 6.178], [9.75, 4.507, 8.296], [3.231, 9.177, 12.904], [9.269, 3.171, 7.511], [0.504, 5.069, 7.429], [4.152, 6.164, 6.119], [0.719, 6.55, 5.266], [7.904, 9.736, 14.367], [3.755, 4.588, 6.35], [4.678, 5.153, 14.481], [2.544, 9.824, 8.424], [3.454, 4.271, 7.914], [5.702, 9.049, 17.416], [7.463, 6.754, 8.436], [5.23, 3.475, 12.463], [4.029, 5.955, 11.972], [3.888, 0.28, 6.43], [4.923, 3.544, 5.851], [3.395, 8.746, 9.331], [9.679, 10.195, 7.706], [2.9, 9.84, 15.899], [2.741, 2.293, 21.781], [0.015, 2.284, 21.976], [4.145, 7.534, 22.272], [2.773, 0.536, 23.732], [8.025, 0.536, 23.733], [8.187, 2.456, 19.602], [9.091, 4.806, 13.538], [0.009, 5.781, 21.98], [8.019, 4.035, 23.747], [4.041, 4.026, 20.117], [1.049, 6.319, 18.839], [3.724, 5.222, 17.748], [9.822, 2.559, 18.334], [9.392, 4.031, 22.272], [2.769, 4.033, 23.742], [0.334, 0.529, 23.791], [6.733, 2.471, 18.112], [2.732, 5.778, 21.784], [8.013, 8.676, 11.987], [7.982, 5.779, 21.786], [2.784, 5.709, 19.552], [7.992, 2.295, 21.786], [0.015, 9.279, 21.973], [3.941, 7.331, 20.167], [6.445, 5.724, 17.906], [1.482, 2.284, 23.364], [8.022, 7.532, 23.737], [5.918, 10.133, 12.724], [5.58, 7.539, 23.801], [6.468, 0.538, 17.417], [3.256, 1.304, 16.527], [9.05, 0.626, 20.159], [9.197, 5.745, 18.133], [4.145, 4.035, 22.271], [6.734, 2.287, 23.368], [5.261, 9.284, 21.98], [6.459, 10.459, 19.425], [1.272, 0.773, 20.461], [9.191, 7.508, 20.195], [9.259, 4.157, 20.137], [8.406, 0.429, 17.61], [1.837, 2.844, 9.503], [0.33, 7.532, 23.796], [0.553, 4.98, 13.3], [5.585, 0.535, 23.794], [9.397, 7.53, 22.269], [5.578, 4.035, 23.8], [8.22, 9.298, 19.666], [4.151, 0.537, 22.268], [2.77, 7.532, 23.739], [6.729, 5.784, 23.372], [5.266, 2.288, 21.979], [5.389, 4.007, 18.51], [5.258, 5.787, 21.985], [5.009, 8.95, 19.358], [2.739, 9.282, 21.783], [10.26, 7.566, 17.681], [7.764, 5.998, 19.64], [6.774, 4.164, 19.942], [1.481, 9.279, 23.364], [1.011, 1.634, 16.215], [7.991, 9.282, 21.784], [2.707, 2.196, 19.688], [0.327, 4.031, 23.798], [9.402, 0.531, 22.266], [6.732, 9.284, 23.366], [0.301, 9.305, 18.843], [3.836, 0.215, 20.102], [1.478, 5.779, 23.368], [3.139, 8.795, 18.332], [10.442, 0.604, 17.664], [0.669, 4.276, 16.863], [4.053, 2.35, 18.156], [4.291, 10.167, 11.951], [7.204, 7.141, 9.991], [8.046, 3.273, 11.304], [0.63, 3.352, 14.359], [3.839, 7.333, 15.976], [0.14, 8.538, 13.716], [8.101, 4.943, 12.111], [2.07, 7.96, 14.072], [1.968, 5.716, 14.76], [3.749, 1.431, 11.842], [6.904, 7.376, 16.678], [2.877, 3.274, 15.818], [1.577, 6.566, 12.376], [8.959, 7.288, 15.778], [5.144, 1.079, 16.063], [1.957, 9.848, 19.848], [3.415, 5.422, 15.757], [8.304, 8.264, 17.935], [10.491, 4.408, 18.553], [1.572, 3.87, 19.509], [9.429, 8.838, 14.921]]}, "structure_after_r2SCAN": {"cell_angstrom": [10.5, 10.5, 29.0], "elements": "O Si O O Si O O O O O O O Si Si O O Si Si O O Si O O O O O O Si Si O Si Si O Si Si Si O Si O O O Si Si O O O O O Si Si O O Si Si O O O O O O Si O O O O Si O O O O Si O O O O Hf O O Hf O O O O O O O Hf O O O O O O Hf O O O O Hf O O O Hf Hf O O Hf Hf O O O O O O O O Hf O Hf O Hf Hf O Hf O Hf O Hf O Hf Hf O Hf O O Hf O Hf Hf O O Hf O Hf O O Ti O O O O O Ti Yb O O Yb O O O O Ti Ti O Ti O Ti", "tags": "11101010001001110000010010011111101100010101111100010010000101001011001012222211221111222121212211221211112221111112122212222121211121212221121111111111111111111111111", "positions_angstrom": [[2.377, 5.341, 10.038], [7.598, 9.88, 12.844], [10.257, 1.703, 10.783], [10.174, 3.996, 5.199], [1.314, 2.974, 15.856], [6.128, 1.006, 5.676], [5.772, 1.592, 10.263], [4.032, 7.667, 8.3], [0.287, 7.834, 7.514], [8.171, 8.088, 7.864], [2.164, 0.544, 18.324], [9.475, 1.37, 5.59], [5.433, 10.312, 6.571], [2.947, 3.988, 9.379], [8.301, 0.671, 12.178], [6.649, 5.597, 12.75], [9.619, 8.668, 8.264], [2.504, 10.096, 6.832], [2.319, 4.42, 5.577], [2.261, 8.677, 6.03], [0.765, 8.012, 5.97], [9.619, 8.451, 9.883], [1.303, 0.606, 6.459], [10.314, 9.224, 5.359], [6.702, 7.521, 19.94], [5.412, 8.695, 6.253], [7.575, 3.194, 5.5], [2.731, 6.39, 11.206], [4.778, 2.441, 11.239], [4.201, 3.533, 10.23], [8.54, 7.644, 10.827], [8.64, 1.683, 10.967], [9.156, 6.241, 11.343], [4.936, 7.294, 6.996], [5.151, 4.993, 12.876], [0.619, 3.026, 10.489], [6.409, 2.52, 7.803], [6.594, 1.3, 8.864], [6.242, 6.45, 7.443], [10.159, 4.129, 9.784], [8.523, 5.543, 8.422], [2.946, 8.261, 16.863], [10.264, 0.127, 6.243], [8.071, 1.175, 9.517], [1.148, 3.699, 11.844], [10.321, 9.507, 16.392], [4.441, 9.532, 10.248], [1.494, 7.545, 16.629], [9.132, 2.937, 5.907], [0.816, 5.0, 5.831], [6.099, 10.469, 8.054], [2.601, 7.809, 10.43], [6.217, 2.586, 6.178], [9.75, 4.507, 8.296], [3.318, 9.043, 12.95], [9.269, 3.171, 7.511], [0.504, 5.069, 7.429], [4.152, 6.164, 6.119], [0.719, 6.55, 5.266], [8.042, 9.642, 14.404], [3.755, 4.588, 6.35], [4.755, 5.039, 14.495], [2.544, 9.824, 8.424], [3.454, 4.271, 7.914], [5.826, 8.784, 17.529], [7.463, 6.754, 8.436], [5.284, 3.426, 12.45], [4.134, 5.915, 11.975], [3.888, 0.28, 6.43], [4.923, 3.544, 5.851], [3.382, 8.729, 9.341], [9.679, 10.195, 7.706], [2.951, 9.627, 15.989], [2.828, 2.037, 21.856], [0.103, 2.029, 22.051], [4.233, 7.278, 22.347], [2.861, 0.28, 23.808], [8.112, 0.28, 23.808], [8.287, 2.195, 19.69], [9.272, 4.81, 13.555], [0.096, 5.525, 22.056], [8.106, 3.779, 23.822], [4.153, 3.78, 20.204], [1.157, 6.065, 18.927], [3.834, 4.991, 17.842], [9.893, 2.304, 18.409], [9.479, 3.776, 22.347], [2.856, 3.777, 23.817], [0.422, 0.274, 23.866], [6.813, 2.19, 18.236], [2.82, 5.523, 21.859], [8.085, 8.556, 12.052], [8.07, 5.523, 21.861], [2.885, 5.446, 19.634], [8.079, 2.039, 21.861], [0.103, 9.023, 22.048], [4.022, 7.08, 20.25], [6.557, 5.467, 18.009], [1.57, 2.028, 23.439], [8.109, 7.276, 23.812], [6.006, 10.024, 12.783], [5.668, 7.283, 23.876], [6.578, 0.272, 17.529], [3.349, 1.094, 16.613], [9.149, 0.378, 20.266], [9.292, 5.493, 18.228], [4.232, 3.78, 22.346], [6.821, 2.031, 23.444], [5.349, 9.028, 22.055], [6.532, 10.194, 19.528], [1.346, 0.547, 20.516], [9.288, 7.263, 20.28], [9.366, 3.89, 20.226], [8.502, 0.12, 17.821], [1.843, 2.797, 9.452], [0.418, 7.277, 23.871], [0.719, 4.794, 13.359], [5.672, 0.28, 23.869], [9.484, 7.274, 22.344], [5.665, 3.779, 23.875], [8.306, 9.063, 19.748], [4.238, 0.281, 22.343], [2.857, 7.276, 23.814], [6.816, 5.528, 23.447], [5.354, 2.032, 22.054], [5.503, 3.755, 18.61], [5.346, 5.531, 22.06], [5.115, 8.682, 19.458], [2.827, 9.027, 21.858], [10.348, 7.308, 17.801], [7.867, 5.752, 19.729], [6.888, 3.912, 20.024], [1.569, 9.024, 23.439], [1.103, 1.43, 16.314], [8.079, 9.027, 21.859], [2.815, 1.94, 19.772], [0.415, 3.775, 23.873], [9.489, 0.276, 22.341], [6.819, 9.028, 23.441], [0.403, 9.055, 18.923], [3.926, -0.011, 20.2], [1.565, 5.523, 23.443], [3.239, 8.587, 18.43], [10.556, 0.382, 17.768], [0.752, 4.04, 16.934], [4.126, 2.137, 18.23], [4.369, 10.075, 12.0], [7.192, 7.161, 9.986], [8.114, 3.181, 11.376], [0.746, 3.158, 14.406], [3.893, 7.134, 16.077], [0.27, 8.372, 13.816], [8.217, 4.87, 12.137], [2.2, 7.82, 14.151], [2.059, 5.544, 14.852], [3.818, 1.348, 11.943], [7.03, 7.122, 16.782], [2.978, 3.07, 15.882], [1.691, 6.431, 12.452], [9.056, 7.111, 15.872], [5.225, 0.805, 16.206], [2.05, 9.596, 19.928], [3.517, 5.219, 15.835], [8.403, 7.976, 18.061], [10.594, 4.153, 18.647], [1.69, 3.612, 19.577], [9.524, 8.672, 14.998]]}, "run_times": ["melt and quench of 2 cells with the learned potential PET-MAD, 64 runs (167 atoms): 2,597 to 5,814 s each on 4 vCPUs (AMD EPYC, Intel Xeon).", "r²SCAN relaxation in VASP, 128 runs (167 atoms): 1,083 to 16,173 s each on 16 vCPUs (AMD EPYC, Intel Xeon).", "HSE06 single point in VASP, 4 runs (167 atoms): 1,856 to 2,210 s each on 16 vCPUs (AMD EPYC, Intel Xeon)."]}